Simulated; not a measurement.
{"formula": "Mg8IrGa2", "space_group": "C2/m", "property": "orbital make-up of the electronic states", "method": {"name": "r²SCAN, with Löwdin's projections of the states", "program": "our DFT code", "known_error": "In our tests on 61 crystals, our DFT code and VASP agreed within 0.05 eV on a centre and 1 point on a share nine times in ten, but another choice of orbitals often changes a share by 10 to 60% of itself, and typically moves a centre by 0.1 eV, or by 0.3 for an early metal's d and 0.7 for a metal's p."}, "notes": ["Our DFT code projects the states on free atoms' orbitals, made orthogonal by Löwdin's method, and our own script averages over energy, so counts and shares are approximate.", "A shell's centre is the mean energy of the middle 80% of its filled states, over all its element's atoms, and its marks are the means around their 10% and 90% points. Its count includes its share of the bonds, so a formally empty shell has one too.", "Energies are from the Fermi level, and states are counted down to −12 eV, or −17 for Ga 4s and Ga 4p. A shell may have gaps between its marks, so its centre is a mean and needn't be a level. Weight in a distant band can pull a mark far out, and the centre too.", "Densities of states are of both spins, and are converged to about 5%, except beside narrow peaks and in dips. Those at the Fermi level are averaged over about 0.1 eV, so beside a steep edge they take in its tail.", "These states are calculated without spin–orbit coupling, which would split Ir 5d."], "caution": "Some of these results are doubtful; see the notes after them.", "structure": {"cell": {"a": 15.323, "b": 4.546, "c": 6.702, "beta": 114.18}, "sites": [["Mg", "4i", 0.1074, 0, 0.4252], ["Mg", "4i", 0.158, 0, 0.9214], ["Mg", "4i", 0.3197, 0, 0.7567], ["Mg", "4i", 0.4813, 0, 0.2114], ["Ir", "2a", 0, 0, 0], ["Ga", "4i", 0.3182, 0, 0.3247]], "relaxed_in": "r²SCAN", "starting_structure": "a calculated one from the Alexandria database"}, "values": {"filled_shells": {"Ir 5d": {"electrons_per_atom": 8.8, "centre_eV": -2.27, "lower_mark_eV": -3.2, "upper_mark_eV": -1.2}, "Ga 4s": {"electrons_per_atom": 1.7, "centre_eV": -6.31, "lower_mark_eV": -8.1, "upper_mark_eV": -2.5}, "Ga 4p": {"electrons_per_atom": 3.8, "centre_eV": -2.33, "lower_mark_eV": -4.7, "upper_mark_eV": -0.5}}, "states_at_the_fermi_level_per_eV_per_atom": 0.3, "mean_states_per_eV_per_atom_in_ranges_from_the_fermi_level": {"−1.5 to 0 eV": 0.41, "−0.3 to 0 eV": 0.33, "0 to 0.3 eV": 0.27, "0 to 1.5 eV": 0.29}, "shares_at_the_fermi_level_percent": {"Ga 4p": 43, "Ir 5d": 7, "Ga 4s": 2, "the rest": 48}, "states_at_the_fermi_level_per_eV_per_atom_of_its_element": {"Ir 5d": 0.24, "Ga 4s": 0.037, "Ga 4p": 0.71}}, "ground_state": {"method": "r²SCAN", "program": "our DFT code", "energy_above_hull_meV_per_atom": 33, "magnetic_order": "none"}, "notes_on_the_results": {"notes": ["Within 1.5 eV of the Fermi level the density of states, per eV and atom and averaged over about 0.1 eV, is highest (0.55) at the lower end of that range. Within 1.5 eV of the Fermi level it is lowest (0.24) at +0.35 eV.", "The rest of the states lies in shells that aren't named, such as most elements' outer s, or in no orbital, as between the atoms. At the Fermi level it is so large that the named shells are a poor description. Most metals' empty p shells aren't projected on, so their neighbours' counts and shares take in part of that weight."]}, "run_times": {"this_property": ["Our DFT code, r²SCAN single point with density of states (11 atoms, 384 k-points, 2,475-point k-mesh for the density of states): 55 s on 16 vCPUs (AMD EPYC)."]}}